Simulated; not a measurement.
{"formula": "SrSnO3", "space_group": "P4/mbm", "property": "effective masses", "method": {"name": "r²SCAN without spin–orbit coupling or phonons, as the bare bands' conductivity masses, averaged over each edge's carriers at 300 K", "program": "The DFT code and BoltzTraP2 26.3.1", "known_error": "In our tests against HSE06 with spin–orbit coupling, r²SCAN's mean masses were 8% off for the electrons of 12 semiconductors and 13% off for the holes of nine, which were mostly too light."}, "notes": ["A carrier's mass is the harmonic mean over directions.", "The distance to the next band is the least at one k-point, among the states within 0.1 eV of the edge.", "The remaining notes are on the crystal's structure and ground state.", "The gap of an oxide of Zn, Cd, In or tetravalent Sn in r²SCAN is often half the real one."], "structure": {"cell": {"a": 5.68, "c": 4.116}, "sites": [["Sr", "2c", 0, 0.5, 0.5], ["Sn", "2a", 0, 0, 0], ["O", "2b", 0, 0, 0.5], ["O", "4g", 0.2006, 0.7006, 0]], "relaxed_in": "r²SCAN", "starting_structure": "a calculated one from the Alexandria database"}, "values": {"electron_mass_mₑ": 0.29, "electron_masses_by_direction_mₑ": {"in the ab plane": 0.3, "along c": 0.28}, "electron_density_of_states_mass_mₑ": 0.29, "effective_density_of_conduction_states_at_300_K_per_cm3": 3.9e+18, "conduction_bottom_at": "Γ", "distance_to_the_next_conduction_band_eV": 3.49, "hole_mass_mₑ": 1.7, "hole_masses_by_direction_mₑ": {"in the ab plane": 2.7, "along c": 0.99}, "hole_density_of_states_mass_mₑ": 3.2, "effective_density_of_valence_states_at_300_K_per_cm3": 1.4e+20, "valence_top_at": "Z", "distance_to_the_next_valence_band_eV": 0.0}, "ground_state": {"method": "r²SCAN", "program": "dft", "energy_above_hull_meV_per_atom": 13, "magnetic_order": "none"}, "notes_on_the_results": {"notes": ["Two bands meet at the valence top.", "The remaining notes are on the crystal's structure and ground state.", "The crystal lies 13 meV per atom above another structure of this formula, a measured one (COD 9014162) in space group Pnma."]}, "run_times": {"this_property": ["r²SCAN single point with band energies, 3 runs (10 atoms, 72 k-points): from 9 s (bands at 48 k-points) to 12 s (bands at 155 k-points) on 4 vCPUs (AMD EPYC), summing to 30 s.", "r²SCAN single point with band energies, 3 runs (10 atoms, 72 k-points): from 6 s (bands at 206 k-points) to 7 s (bands at 320 k-points) on 16 vCPUs (AMD EPYC), summing to 19 s.", "BoltzTraP2, band interpolation and Boltzmann transport (10 atoms, 4 bands, 420 irreducible k-points): 14 s on 4 vCPUs (Intel Xeon).", "Together these used 8.0 vCPU-minutes."]}}